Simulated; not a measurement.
{"formula": "BaNiIn2", "space_group": "Cmcm", "property": "orbital make-up of the electronic states", "method": {"name": "r²SCAN, with Löwdin's projections of the states", "program": "our DFT code", "known_error": "In our tests on 61 crystals, our DFT code and VASP agreed within 0.05 eV on a centre and 1 point on a share nine times in ten, but another choice of orbitals often changes a share by 10 to 60% of itself, and typically moves a centre by 0.1 eV, or by 0.3 for an early metal's d and 0.7 for a metal's p."}, "notes": ["Our DFT code projects the states on free atoms' orbitals, made orthogonal by Löwdin's method, and our own script averages over energy, so counts and shares are approximate.", "A shell's centre is the mean energy of the middle 80% of its filled states, over all its element's atoms, and its marks are the means around their 10% and 90% points. Its count includes its share of the bonds, so a formally empty shell has one too.", "Energies are from the Fermi level, and states are counted down to −12 eV, or −17 for Ba 5p, In 5s and In 5p. A shell may have gaps between its marks, so its centre is a mean and needn't be a level. Weight in a distant band can pull a mark far out, and the centre too.", "Densities of states are of both spins, and are converged to about 5%, except beside narrow peaks and in dips. Those at the Fermi level are averaged over about 0.1 eV, so beside a steep edge they take in its tail.", "The rest of the states lies in shells that aren't named, such as most elements' outer s, or in no orbital, as between the atoms. Most metals' empty p shells aren't projected on, so their neighbours' counts and shares take in part of that weight.", "The empty d shell of Ba is projected on for the shares, and not for the counts.", "The d shell of Ba is wide enough to take in part of the neighbours' states, so its weight at the Fermi level can be too high.", "These states are calculated without spin–orbit coupling, which would split Ba 5p and In 5p."], "values": {"filled_shells": {"Ba 5p": {"electrons_per_atom": 5.9, "centre_eV": -13.89, "lower_mark_eV": -14.3, "upper_mark_eV": -13.5}, "Ni 3d": {"electrons_per_atom": 9.0, "centre_eV": -1.43, "lower_mark_eV": -2.2, "upper_mark_eV": -0.8}, "In 5s": {"electrons_per_atom": 1.3, "centre_eV": -5.54, "lower_mark_eV": -8.0, "upper_mark_eV": -2.0}, "In 5p": {"electrons_per_atom": 2.5, "centre_eV": -2.48, "lower_mark_eV": -7.2, "upper_mark_eV": -0.4}}, "states_at_the_fermi_level_per_eV_per_atom": 0.53, "mean_states_per_eV_per_atom_in_ranges_from_the_fermi_level": {"−1.5 to 0 eV": 1.39, "−0.3 to 0 eV": 0.55, "0 to 0.3 eV": 0.54, "0 to 1.5 eV": 0.47}, "shares_at_the_fermi_level_percent": {"In 5p": 44, "Ni 3d": 25, "Ba 5d": 21, "In 5s": 4, "the rest": 6}, "states_at_the_fermi_level_per_eV_per_atom_of_its_element": {"Ba 5d": 0.45, "Ni 3d": 0.52, "In 5s": 0.043, "In 5p": 0.46}}, "structure": {"cell": {"a": 4.423, "b": 12.078, "c": 7.761}, "sites": [["Ba", "4c", 0, 0.0417, 0.25], ["Ni", "4c", 0, 0.7741, 0.25], ["In", "8f", 0, 0.3252, 0.0579]], "relaxed_in": "r²SCAN", "starting_structure": "a calculated one from the Alexandria database"}, "ground_state": {"method": "r²SCAN", "program": "our DFT code", "energy_above_hull_meV_per_atom": 93, "magnetic_order": "none"}, "notes_on_the_results": {"notes": ["Within 1.5 eV of the Fermi level the density of states, per eV and atom and averaged over about 0.1 eV, is highest (4.15) at −1.40 eV. It stays above half of that from −1.58 to −1.27 eV, which reaches beyond those 1.5 eV. Within 1.5 eV of the Fermi level it is lowest (0.36) at +0.95 eV."]}, "run_times": {"this_property": ["Our DFT code, r²SCAN single point with density of states, 2 runs (8 atoms, 405 k-points, 2,304-point k-mesh for the density of states): 69 to 71 s each on 16 vCPUs (Intel Xeon).", "Of these, the runs added for the analysis of the shells (methods run: r²SCAN) used 18 vCPU-minutes.", "Of these, the runs added for the analysis of the Fermi level (methods run: r²SCAN) used 19 vCPU-minutes.", "A calculation may also rest on runs that weren't added for it."]}}